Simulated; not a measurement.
{"formula": "Tl3OsCl7", "space_group": "Cm", "property": "Bader charges", "method": {"name": "r²SCAN+rVV10, with Bader's analysis of the density", "program": "our DFT code", "known_error": "In our tests on over 100 crystals, our DFT code's and VASP's mean charges of an element differed by 0.01 e in the median, and by about 0.3 e at most, in perchlorates, where our DFT code's match a calculation with all the electrons."}, "notes": ["Sites are numbered by element in the order of the structure's list, and are given only where an element's atoms differ by 0.05 e or more.", "A Bader charge is not an oxidation state: in a salt it's usually smaller, and in an alloy it also counts how the atoms share the space.", "Our own script averages the atoms' charges, and gives any maximum of the density on a bond between two like atoms of a non-metal or metalloid to those atoms.", "The values leave out spin–orbit coupling.", "The remaining notes are on the crystal's structure and ground state.", "Without a U, the gap in r²SCAN+rVV10 of a compound with moments on an open d shell can be several times too narrow.", "The magnetic orders were compared without spin–orbit coupling, which is strong on Os, and can change which is lowest.", "r²SCAN+rVV10 can choose the wrong magnetic order, or give one to a crystal that really has none."], "caution": "The crystal's structure or ground state is in some doubt; see the notes after the results.", "values": {"mean_charges_e": {"Tl": 0.76, "Os": 1.52, "Cl": -0.54}, "charges_of_unlike_sites_e": {"Cl1": -0.54, "Cl2": -0.51, "Cl3": -0.66, "Cl4": -0.53, "Cl5": -0.51}, "mean_basin_volumes_Å3": {"Tl": 31.8, "Os": 13.8, "Cl": 28.8}}, "structure": {"cell": {"a": 9.476, "b": 9.767, "c": 7.36, "beta": 112.76}, "sites": [["Tl", "2a", 0, 0, 0], ["Tl", "4b", 0.0223, 0.2545, 0.4435], ["Os", "2a", 0.5132, 0, 0.9332], ["Cl", "2a", 0.372, 0, 0.1359], ["Cl", "2a", 0.6519, 0, 0.7301], ["Cl", "2a", 0.9593, 0, 0.6062], ["Cl", "4b", 0.1769, 0.3288, 0.1234], ["Cl", "4b", 0.3563, 0.1715, 0.739]], "relaxed_in": "r²SCAN+rVV10", "starting_structure": "a calculated one from the Alexandria database"}, "ground_state": {"method": "r²SCAN+rVV10", "program": "our DFT code", "energy_above_hull_meV_per_atom": 86, "magnetic_order": "antiferromagnetic"}, "notes_on_the_results": {"notes": ["The remaining notes are on the crystal's structure and ground state.", "The crystal's relaxation moved far from the starting structure."]}, "run_times": {"this_property": ["Our DFT code, r²SCAN+rVV10 single point with Bader charges (22 atoms, 192 k-points, spin-polarised): 7.1 min on 16 vCPUs (Intel Xeon)."]}}